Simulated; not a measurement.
{"formula": "CsKPtF6", "space_group": "P-31c", "property": "relaxed structure and formation energy", "method": {"name": "r²SCAN", "program": "our DFT code", "known_error": "On oxides and halides in our tests, it missed measured formation enthalpies by 0.07 eV per atom and volumes by 1% on average. Its competing phases and elements may have used any of our builds. Put on one zero, their energies agreed within 0.13 meV per atom in nine of ten, but about one magnetic run in fifty ended in another state."}, "notes": ["The values with spin–orbit coupling rest on a further run, with no atom moved. All the others leave it out. In our tests on six compounds, our DFT code and VASP differed by 0.01 eV per atom on average in the coupling's effect on the formation energy.", "The hull is built from a list of measured and predicted phases of these elements, in the same method. Most of those were relaxed by a learned potential and then loosely by DFT, which in a few left the potential's cell as it was.", "In our tests the cohesive energies of 22 transition metals missed by 0.4 eV per atom on average, and a compound carries its elements' errors in proportion.", "The formation energy is relative to bcc Cs, bcc K, fcc Pt and F₂ molecules.", "Our list of phases has no other structure of this formula, so none was compared.", "In our tests on compounds of Rh, Ir, Pd, Pt or Au with oxygen or a halogen, the gap in r²SCAN was typically 30 to 50% narrower than HSE06's, which may itself be too wide.", "With spin–orbit coupling a gap in r²SCAN is usually too narrow, so it needn't be nearer the real one than the gap without."], "values": {"formation_energy_eV_per_atom": -2.345, "energy_above_hull_meV_per_atom": 48, "cohesive_energy_eV_per_atom": 3.73, "band_gap_eV": 3.45, "gap_is_direct": true, "least_direct_gap_eV": 3.45, "density_g_per_cm3": 4.0, "volume_Å3_per_atom": 22.2, "magnetic_order": "none", "formation_energy_with_spin_orbit_eV_per_atom": -2.362, "band_gap_with_spin_orbit_eV": 3.13, "least_direct_gap_with_spin_orbit_eV": 3.13, "dimensions_of_bonding": 3, "is_polar": false, "nearest_neighbours_Å": {"Pt–F": 1.95, "K–F": 2.65, "Cs–F": 2.99}, "neighbours": {"Cs": "6 F at 2.99 Å [CsF₆ octahedron]", "K": "6 F at 2.65 Å", "Pt": "6 F at 1.95 Å [PtF₆ octahedron]", "F": "1 Pt at 1.95 Å, 1 K at 2.65 Å and 1 Cs at 2.99 Å"}, "shortest_distances_of_other_pairs_Å": {"K–Pt": 3.66}, "lowest_mixture_of_other_formulas": [{"formula": "Cs2PtF6", "space_group": "Fm-3m", "share_of_atoms": 0.5, "formation_energy_eV_per_atom": -2.404, "structure_is_from": "the Materials Project"}, {"formula": "K2PtF6", "space_group": "P-3m1", "share_of_atoms": 0.5, "formation_energy_eV_per_atom": -2.384, "structure_is_from": "the Materials Project"}], "energy_above_that_mixture_meV_per_atom": 48}, "structure": {"cell": {"a": 6.345, "c": 11.461}, "sites": [["Cs", "2b", 0, 0, 0], ["K", "2c", "1/3", "2/3", 0.25], ["Pt", "2d", "2/3", "1/3", 0.25], ["F", "12i", 0.0798, 0.4154, 0.6533]], "relaxed_in": "r²SCAN", "before_relaxation": {"source": "a calculated one from the Alexandria database", "space_group": "P-31c", "cell": {"a": 6.578, "c": 10.518}, "sites": [["Cs", "2b", 0, 0, 0], ["K", "2c", "1/3", "2/3", 0.25], ["Pt", "2d", "2/3", "1/3", 0.25], ["F", "12i", 0.0812, 0.4187, 0.6456]]}}, "notes_on_the_results": {"notes": ["DFT reaches this structure both by itself and after a learned potential has taken the relaxation's first steps. No distortion of lower symmetry was looked for, except any that an order of spins or orbitals brings, so the crystal may be unstable against one.", "No moments survive from a start with parallel spins.", "The band gap is direct, at Γ. The valence bands are as high at a point near k = (0.52, −0.24, 0.17), to within 0.01 eV. Here k is in the reciprocal axes of the conventional cell."]}, "run_times": {"relaxation_and_ground_state": ["The learned potential PET-MAD, first guess at the structure, which DFT may not use (18 atoms): 11 s on 4 vCPUs (Intel Xeon).", "Our DFT code, r²SCAN single point, 4 runs (18 atoms): from 12 s (18 k-points) to 25 s (144 k-points) on 4 vCPUs (Intel Xeon), summing to 84 s.", "Our DFT code, r²SCAN relaxation, 3 runs (18 atoms): from 12 s (18 k-points, 2 steps) to 26 s (18 k-points, 6 steps) on 4 vCPUs (Intel Xeon), summing to 63 s.", "Our DFT code, r²SCAN single point with band energies, 2 runs (18 atoms, 32 k-points): 10 s (bands at 46 k-points) and 12 s (bands at 39 k-points) on 16 vCPUs (Intel Xeon).", "Our DFT code, r²SCAN+SOC single point with band energies, 2 runs (18 atoms, 18 k-points): 5 s (bands at 9 k-points) and 16 s (with a search for the band edges over many further k-points) on 16 vCPUs.", "Together these used 22 vCPU-minutes."]}}